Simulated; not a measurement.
{"formula": "La2MoO4(SeO3)2", "space_group": "P-1", "property": "spin–orbit splittings at the band edges", "method": {"name": "r²SCAN with spin–orbit coupling", "program": "dft", "known_error": "In our tests on 11 semiconductors with no atom heavier than tellurium, r²SCAN's split-off energies were typically 5% under the measured ones (in Carrier and Wei, arXiv:cond-mat/0403409), while its gaps are usually too narrow, and its spin splittings have had only one test against measurement (Sakano et al., arXiv:1205.3005)."}, "notes": ["The bands, and so the gap, were made self-consistent with spin–orbit coupling, with no atom moved.", "The crystal has an inversion, which with time reversal keeps every level twofold, so no band's spins are split.", "Coordinates of k are in the reciprocal axes of the conventional cell.", "The remaining notes are on the crystal's structure and ground state.", "In a wide-gap oxide of Ti, V, Nb, Ta, Mo or W, the gap in r²SCAN is typically 0 to 15% below the measured edge of absorption, by our tests."], "structure": {"cell": {"a": 5.432, "b": 7.011, "c": 12.896, "alpha": 85.46, "beta": 83.98, "gamma": 70.07}, "sites": [["La", "2i", 0.0827, 0.3857, 0.3525], ["La", "2i", 0.168, 0.1965, 0.0483], ["Mo", "2i", 0.3606, 0.7784, 0.4423], ["Se", "2i", 0.2631, 0.9273, 0.7774], ["Se", "2i", 0.3944, 0.6035, 0.1323], ["O", "2i", 0.1211, 0.7422, 0.7788], ["O", "2i", 0.147, 0.6283, 0.4681], ["O", "2i", 0.1528, 0.9917, 0.9032], ["O", "2i", 0.1757, 0.0214, 0.3953], ["O", "2i", 0.1818, 0.6636, 0.2387], ["O", "2i", 0.1892, 0.5585, 0.0472], ["O", "2i", 0.3646, 0.3397, 0.6436], ["O", "2i", 0.4167, 0.2141, 0.2043], ["O", "2i", 0.4319, 0.8291, 0.0825], ["O", "2i", 0.4728, 0.7869, 0.5646]], "relaxed_in": "r²SCAN", "starting_structure": "a guess, made by putting other elements into another crystal's structure, and relaxing or resizing it with learned potentials"}, "values": {"r²SCAN_gap_without_the_coupling_eV": 3.64, "r²SCAN_gap_with_the_coupling_eV": 3.64, "valence_top_at": "near k = (0.17, 0.08, 0)", "conduction_bottom_at": "near k = (0.08, −0.25, 0.33)", "valence_spin_splitting_meV": 0, "valence_spin_splitting_coefficient_α_eV_Å": 0, "conduction_spin_splitting_meV": 0, "conduction_spin_splitting_coefficient_α_eV_Å": 0}, "ground_state": {"method": "r²SCAN", "program": "dft", "energy_above_hull_meV_per_atom": 0, "magnetic_order": "none"}, "notes_on_the_results": {"notes": ["Without the coupling, neither edge is a threefold level that lies clear of the other bands, so no split-off energy is given."]}, "run_times": {"this_property": ["r²SCAN+SOC single point with band energies (30 atoms, 24 k-points, with a search for the band edges over many further k-points): 69 s on 16 vCPUs (Intel Xeon)."]}}